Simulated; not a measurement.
{"formula": "LaYRhGe", "space_group": "Amm2", "property": "Bader charges", "method": {"name": "r²SCAN, with Bader's analysis of the density", "program": "our DFT code", "known_error": "In our tests on over 100 crystals, our DFT code's and VASP's mean charges of an element differed by 0.01 e in the median, and by about 0.3 e at most, in perchlorates, where our DFT code's match a calculation with all the electrons."}, "notes": ["A Bader charge is not an oxidation state: in a salt it's usually smaller, and in an alloy it also counts how the atoms share the space.", "Our own script averages the atoms' charges, and gives any maximum of the density on a bond between two like atoms of a non-metal or metalloid to those atoms.", "Electrons between the atoms, as in an electride, count as an atom's unless the density has a maximum there."], "values": {"mean_charges_e": {"La": 1.23, "Y": 1.6, "Rh": -1.45, "Ge": -1.39}, "mean_basin_volumes_Å3": {"La": 23.7, "Y": 17.2, "Rh": 27.4, "Ge": 27.6}}, "structure": {"cell": {"a": 4.422, "b": 4.427, "c": 9.8}, "sites": [["La", "2a", 0, 0, 0], ["Y", "2b", 0.5, 0, 0.2911], ["Rh", "2a", 0, 0, 0.7411], ["Ge", "2b", 0.5, 0, 0.5953]], "relaxed_in": "r²SCAN", "starting_structure": "a calculated one from the Alexandria database"}, "ground_state": {"method": "r²SCAN", "program": "our DFT code", "energy_above_hull_meV_per_atom": 56, "magnetic_order": "none"}, "run_times": {"this_property": ["Our DFT code, r²SCAN single point with Bader charges (4 atoms, 2,200 k-points): 45 s on 4 vCPUs (AMD EPYC)."]}}